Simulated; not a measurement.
{"formula": "HoFeO3", "space_group": "Pnma", "property": "relaxed structure and ground state", "method": {"name": "PBE0", "program": "our DFT code", "in_general": "The crystal is relaxed with density functional theory in our DFT code, a plane-wave PAW code, using PBE0, a hybrid functional with a quarter of exact exchange, with spin. DFT starts from a learned potential's guess (PET-MAD or PET-OMat) where that lies near the starting structure, and from the starting structure too where the guess goes far. A few collinear magnetic orders are tried wherever a moment survives, and the relaxation keeps the starting symmetry unless such an order lowers it. All this is at 0 K, for perfectly ordered crystals, without zero-point energy, spin–orbit coupling, a Hubbard U or long-range dispersion forces. Here r²SCAN relaxes each crystal first and searches its magnetic orders. PBE0 then relaxes it again on a coarser k-mesh, and its energy is corrected to the usual mesh by the change that r²SCAN shows between the two. In HSE06, where we tested it, that leaves an error of about 2 meV per atom in an insulator, and up to 20 in a metal. Where both functionals give a crystal no moments and a gap of over 0.15 eV, and r²SCAN shows that the coarser mesh displaces its structure, that is corrected in the same way.", "caveats": ["Holding 4f in the core can leave false steps in formation energy against La and Lu, which keep it in the valence. We haven't measured them in PBE0. A frozen 4f shell overstates the lanthanides' contraction. In our r²SCAN tests against measured cells, insulators' volumes were typically 2% too large with Pr or Nd and 1 to 2% too small with Dy to Tm, against 0.5% too large with Y, La or Lu.", "Our PAW files hold the 4f electrons of Ho in the core, as those of a trivalent ion, so its 4f moments and levels are left out unless a method treats that shell by name."]}, "notes": ["Ho is calculated as trivalent, with its 4f electrons held in the core, so their moment and levels are left out. Its PAW file is pslibrary's, regenerated by Quantum ESPRESSO 7.5's atomic code with an added f projector that was set by agreement with VASP.", "Holding 4f in the core can leave false steps in formation energy against La and Lu, which keep it in the valence. We haven't measured them in PBE0. A frozen 4f shell overstates the lanthanides' contraction. In our r²SCAN tests against measured cells, insulators' volumes were typically 2% too large with Pr or Nd and 1 to 2% too small with Dy to Tm, against 0.5% too large with Y, La or Lu."], "values": {"volume_Å3_per_atom": 11.09, "density_g_per_cm3": 8.05, "band_gap_eV": 4.41, "least_direct_gap_eV": 4.41, "magnetic_order_without_4f_moments": "antiferromagnetic", "net_spin_moment_without_4f_moments_μB_per_formula_unit": 0.0, "largest_atomic_spin_moment_without_4f_moments_μB": 3.98}, "structure": {"cell": {"a": 5.571, "b": 7.588, "c": 5.247}, "sites": [["Ho", "4c", 0.0697, 0.25, 0.4801], ["Fe", "4a", 0, 0, 0], ["O", "4c", 0.4579, 0.25, 0.6151], ["O", "8d", 0.195, 0.5591, 0.6926]], "relaxed_in": "PBE0", "starting_structure": "a measured one from the Crystallography Open Database", "before_relaxation": {"space_group": "Pnma", "cell": {"a": 5.591, "b": 7.602, "c": 5.278}, "sites": [["Ho", "4c", 0.068, 0.25, 0.4822], ["Fe", "4a", 0, 0, 0], ["O", "4c", 0.4605, 0.25, 0.6091], ["O", "8d", 0.1948, 0.556, 0.6924]]}}, "measured": ["Measured at an unlisted temperature: a = 5.591 Å, b = 7.602 Å and c = 5.278 Å (Marezio et al., Acta Crystallographica B 26, 2008, 1970; COD 2107086). The relaxed volume is 1.1% smaller. In the measured cell, the relaxed fractional coordinates put every atom within 0.04 Å of its measured place."], "notes_on_the_results": {"notes": ["Relaxed HoFeO₃: space group Pnma, 20 atoms in the primitive cell, 11.09 Å³ per atom, 8.05 g/cm³", "Neighbours: Ho has 8 O at 2.21 to 2.69 Å [1 more O at 3.18 Å]. Fe has 6 O (4 at 2.00 and 2 at 2.03 Å) [FeO₆ octahedron]. O1 has 2 Fe at 2.00 Å (142° apart) and 2 Ho at 2.21 and 2.28 Å. O2 has 2 Fe at 2.00 and 2.03 Å (144° apart) and 3 Ho (1 at 2.26, 1 at 2.47 and 1 at 2.69 Å). The shortest Ho–Fe distance is 3.06 Å, Ho–Ho 3.69 Å and Fe–Fe 3.79 Å.", "Formation energy: −2.796 eV per atom, from hcp Ho (space group P6_3/mmc, with weak ferrimagnetic 5d moments in PBE0), ferromagnetic bcc Fe (space group Im-3m) and O₂ molecules.", "Magnetism: antiferromagnetic, with no net moment. Spins are opposed in all of the Fe–Fe pairs at 3.79 Å and in all at 3.83 Å. The spins form alternating (110) layers, 2.2 Å apart. The pairs that O bridges at over 140° are Fe–O–Fe at 3.79 Å (142°) and 3.83 Å (144°), all opposed. The moments within atomic spheres, whose radii are about 0.4 of each atom's shortest bond and so grow with it, are Fe ±3.98 μB. Ho's 4f moment is left out, since its 4f electrons are held in the core. r²SCAN searched the magnetic orders from 18 collinear starts, and its best with opposed spins was then relaxed in PBE0, as were parallel spins. In PBE0 it lies 188 meV per Fe below them. In r²SCAN itself, the best order with opposed spins lies 280 meV per Fe below parallel spins.", "r²SCAN had relaxed the crystal to 11.06 Å³ per atom.", "Band gap (PBE0): 4.41 eV, direct, at the zone-boundary point k = (0, 0.5, 0.5). On this structure r²SCAN's gap is 1.66 eV, and direct. Here k is in the reciprocal axes of the conventional cell."]}, "run_times": {"this_calculation": ["The learned potential PET-OMat, first guess at the structure, which DFT may not use (20 atoms): 7 s on 4 vCPUs (AMD EPYC).", "Our DFT code, r²SCAN single point, 7 runs (20 atoms): from 16 s (72 k-points, light settings) to 43 s (24 k-points, spin-polarised) on 4 vCPUs, summing to 3.8 min.", "Our DFT code, r²SCAN single point, 21 runs (spin-polarised): from 10 s (20 atoms, 72 k-points, light settings) to 31 s (40 atoms, 36 k-points, light settings) on 16 vCPUs, summing to 6.0 min.", "Our DFT code, r²SCAN relaxation, 2 runs (20 atoms, spin-polarised): 36 s (54 k-points, 7 steps) and 37 s (90 k-points, 6 steps) on 16 vCPUs (AMD EPYC).", "Our DFT code, PBE0 single point, 5 runs (20 atoms, spin-polarised): from 91 s to 2.1 min (both of those: 24 k-points) on 16 vCPUs, summing to 9.2 min.", "Our DFT code, PBEsol+U single point, 2 runs (20 atoms, 18 k-points, spin-polarised): 6 to 13 s each on 4 vCPUs.", "Our DFT code, PBE0 relaxation, 2 runs (20 atoms, 24 k-points, spin-polarised, 5 steps): 4.8 to 5.2 min each on 16 vCPUs (AMD EPYC).", "Our DFT code, r²SCAN single point with band energies, 2 runs (20 atoms, 200 k-points, spin-polarised): 31 s (bands at 101 k-points) and 32 s (bands at 5 k-points) on 16 vCPUs (AMD EPYC).", "Together these used 7.6 vCPU-hours."]}}